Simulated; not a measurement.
{"formula": "SmPd2Al3", "space_group": "P6/mmm", "property": "sound speeds, the Debye temperature, and rough estimates of the thermal conductivity", "method": {"name": "Christoffel's equation for sound, starting from the crystal as relaxed in revPBE+D3", "program": "dft", "run_in": "revPBE+D3", "by_quantity": ["Debye temperature, longitudinal speed of sound, transverse speed of sound: revPBE+D3, from the elastic constants"], "in_general": "The elastic constants, from strained cells in the ground state's own method, give the speeds and the Debye temperature. Cahill's model gives the conductivity of a glass, and Slack's formula a rough one for the crystal, with no scattering calculated and the anharmonicity guessed from Poisson's ratio. In our test on 51 measured crystals, with r²SCAN's elastic constants, Slack's was typically off by a factor of 2.6, either way. The ground state's own program gives the stresses. Our own scripts fit the elastic constants to them, and apply the published formulas.", "caveats": ["Our PAW files hold the 4f electrons of Sm in the core, as those of a trivalent ion, so its 4f moments and levels are left out unless a method treats that shell by name."]}, "structure": {"cell": {"a": 5.342, "c": 4.178}, "sites": [["Sm", "1a", 0, 0, 0], ["Pd", "2c", "1/3", "2/3", 0], ["Al", "3g", 0.5, 0, 0.5]], "relaxed_in": "revPBE+D3", "starting_structure": "a measured one from the Crystallography Open Database"}, "values": {"longitudinal_sound_speed_of_a_polycrystal_in_km/s": 5.55, "shear_sound_speed_of_a_polycrystal_in_km/s": 3.16, "Debye_mean_of_the_sound_speeds_in_km/s": 3.51, "highest_sound_speed_in_any_direction_in_km/s": 6.07, "lowest_sound_speed_in_any_direction_in_km/s": 3.03, "acoustic_impedance_of_a_polycrystal_in_MRayl": 39.7, "Debye_temperature_from_the_elastic_constants_in_K": 405, "least_lattice_thermal_conductivity_at_300_K_by_Cahill's_model_in_W/(m_K)": 0.88, "lattice_thermal_conductivity_at_300_K_by_Slack's_formula_in_W/(m_K)": null}, "notes_on_the_results": {"notes": ["Sound, from the elastic constants by the DFT code's revPBE+D3: in a polycrystal 5.55 km/s lengthwise and 3.16 in shear, from a bulk modulus of 125 GPa, a shear modulus of 71.4 GPa and a density of 7.14 g/cm³. Its acoustic impedance is 39.7 MRayl.", "The three waves' speeds in km/s are 5.36, 3.19 and 3.03 along a; 6.07, 3.19 and 3.19 along c. Over all directions they range from 3.03 to 6.07.", "Debye temperature: 405 K, from a mean speed of 3.51 km/s, which is over the single crystal's directions and weights the slowest waves most.", "Cahill's model gives 0.88 W/(m K) at 300 K for the conductivity that its lattice would have as a glass, which is roughly the least that it could have.", "In revPBE+D3 it is a metal, whose electrons carry and scatter heat, so Slack's estimate is left out."]}, "run_times": {"this_calculation": ["revPBE+D3 relaxation in a fixed cell for the elastic constants, 4 runs (6 atoms, 2,704 k-points): from 4 s (1 step) to 20 s (3 steps) on 16 vCPUs, summing to 45 s."]}}